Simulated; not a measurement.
{"formula": "WO3", "space_group": "P-1", "property": "point defect", "of": {"defect": "interstitial H"}, "method": {"name": "HSE06 supercell at one k-point, with the atoms held where r²SCAN left them after a search in PBEsol, and corrected for its size", "program": "VASP 6.6.1, with our DFT code for the band gap and the permittivities, and pydefect 0.10.1 for the correction", "known_error": "Hydrogen's levels were 0.09 eV from measured ones on average in eight semiconductors."}, "notes": ["Charges from +1 to −1 were calculated, in a supercell of 64 atoms whose images lie 10.5 Å apart. There, at one mean-value k-point, away from Γ, VASP relaxed twelve defect structures with PBEsol, and then, with r²SCAN, the best at each charge that the defect held. A relaxation stops, often at its first step in the second functional, once it is predicted to gain under 4 meV more in the first or 8 meV in the second, and that gain is counted. One that runs out of steps may have up to 50 meV left. The size correction (after Kumagai and Oba) uses a static permittivity of 11 to 79 by axis.", "Only its likeliest places were calculated, so a lower one may have been missed. Only the nearest neighbours are listed, so longer bonds may be left out.", "In such a compound of W, HSE06's gap may be too wide as well as too narrow, and the levels' depths err with it.", "The remaining notes are on the crystal's structure and ground state.", "The gap in r²SCAN is typically 20 to 30% too narrow, by our tests."], "caution": "Some of these results are doubtful; see the notes after them.", "structure": {"cell": {"a": 7.361, "b": 7.525, "c": 7.734, "alpha": 89.02, "beta": 89.31, "gamma": 89.33}, "sites": [["W", "2i", 0.2429, 0.022, 0.284], ["W", "2i", 0.2488, 0.5244, 0.2167], ["W", "2i", 0.2514, 0.5292, 0.7192], ["W", "2i", 0.257, 0.0267, 0.7815], ["O", "2i", -0.0001, 0.9667, 0.2828], ["O", "2i", 0.0019, 0.4663, 0.7805], ["O", "2i", 0.2178, 0.5351, 0.4947], ["O", "2i", 0.2154, 0.0342, 1.0052], ["O", "2i", 0.2169, 0.2586, 0.276], ["O", "2i", 0.214, 0.7588, 0.7693], ["O", "2i", 0.2855, 0.7589, 0.2246], ["O", "2i", 0.2835, 0.2585, 0.731], ["O", "2i", 0.2823, 0.488, 0.9947], ["O", "2i", 0.2843, 0.9871, 0.5054], ["O", "2i", 0.4979, 0.4655, 0.282], ["O", "2i", 0.4996, 0.0331, 0.2153]], "relaxed_in": "r²SCAN", "starting_structure": "a measured one from the Crystallography Open Database"}, "values": {"host_band_gap_eV": 2.97, "stable_charges": [1, 0], "transition_levels": [{"charges": "+1/0", "above_valence_band_eV": null, "below_conduction_band_eV": null}]}, "ground_state": {"method": "r²SCAN", "program": "our DFT code", "energy_above_hull_meV_per_atom": 0, "magnetic_order": "none"}, "notes_on_the_results": {"notes": ["VASP then ran HSE06 on two of the defect's structures and on the perfect cell, with the atoms held. Those are the states that were stable in r²SCAN or might become so, and the hybrid hasn't tested any other charge. The valence-band top is the perfect cell's highest level, moved by r²SCAN's step from its k-point to the true top, and the gap of 3.0 eV is HSE06's by our DFT code. These values leave out spin–orbit coupling, which narrows the ground state's gap by 0.05 eV.", "A carrier is widely spread in the hybrid. In so small a cell its exchange with itself and the size correction then make its level too deep, so that isn't settled.", "As the Fermi level rises through the gap, the defect's charge goes from +1 to 0. (+1/0) isn't settled, and came out 2.84 eV above the valence-band top and 0.13 eV below the conduction-band bottom. No negative state was found to be stable in the gap.", "Counting from the valence-band top, the study from r²SCAN's energies, in the same gap, has (+1/0) shallow, under 0.01 eV from the conduction-band bottom by a hydrogen-like model.", "At a charge of +1, it has 1 O at 1.01 Å. At a charge of 0, with one unpaired electron and 84% of the atoms' spin on eight W, it has 1 O at 1.03 Å.", "At a charge of 0, HSE06 leaves a force of 1.2 eV/Å, net of any in the perfect cell, on an atom, so that state might gain up to some tenths of an eV by relaxing. At a charge of 0 a carrier has a wide orbital, which in so small a cell gains up to 0.15 eV too much by exchange with itself, so it may be bound that much less."]}, "run_times": {"this_property": ["Our DFT code, r²SCAN single point (32 atoms, 3×3×3 k-mesh): 17 s on 4 vCPUs (Intel Xeon 6975P-C).", "Our DFT code, HSE06 single point (32 atoms, 3×3×3 k-mesh): 2.1 min on 32 vCPUs (AMD EPYC).", "Our DFT code, r²SCAN single point with band energies (32 atoms, 48 k-points, bands at 4 k-points): 31 s on 16 vCPUs (Intel Xeon).", "Our DFT code, r²SCAN DFPT Γ-point phonons, permittivity and Born charges with their ground state (32 atoms, 36 k-points, further k-points of its own for the field's response): 4.0 min on 16 vCPUs (AMD EPYC).", "pydefect, finite-size charge corrections, 15 runs: 2 to 3 s each on 4 vCPUs, summing to 35 s.", "Its runs, timed or not, include those on the perfect crystal, and the semilocal search for the defect's structures."]}}